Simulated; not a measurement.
{"formula": "Li2NiSi3", "space_group": "P6_3/mmc", "property": "electric field gradients and quadrupole couplings", "method": {"name": "r²SCAN", "program": "our DFT code", "known_error": "In our tests on 74 crystals, 83 quadrupole couplings of various elements lay typically 10% from the measured ones, and within 25% four times in five, though small ones can be far off."}, "notes": ["The gradients are for atoms at rest. Vzz is the tensor's principal value of largest size. A coupling is the size of eQVzz/h, for the isotope's tabulated quadrupole moment Q (Stone, IAEA, INDC(NDS)-0833, 2021).", "The gradient at Ni is less sure than the known error says. In our repeats of gradients over 0.3 × 10²¹ V/m² that passed our other checks, our DFT code's and VASP's sizes differed by over a quarter at 17 of 48 sites of Ni and 12 of 44 of Ir, against 4% of all others."], "caution": "Some of these results are doubtful; see the notes after them.", "structure": {"cell": {"a": 4.964, "c": 7.435}, "sites": [["Li", "4f", "1/3", "2/3", 0.0639], ["Ni", "2a", 0, 0, 0], ["Si", "6h", 0.83, 0.66, 0.25]], "relaxed_in": "r²SCAN", "starting_structure": "a guess, made by putting other elements into another crystal's structure, and relaxing or resizing it with learned potentials"}, "values": {"sites": {"Li": {"Vzz_1e21_V_per_m2": 0.08, "asymmetry": 0.0, "Vzz_axis": "along c (towards a neighbouring Li)", "isotope": "7Li", "quadrupole_coupling_size_MHz": 0.075, "highest_NQR_line_MHz": 0.038}, "Ni": {"Vzz_1e21_V_per_m2": 2.27, "asymmetry": 0.0, "isotope": "61Ni", "quadrupole_coupling_size_MHz": 8.9, "highest_NQR_line_MHz": 4.45}, "Si": {"Vzz_1e21_V_per_m2": -2.42, "asymmetry": 0.05}}}, "ground_state": {"method": "r²SCAN", "program": "our DFT code", "energy_above_hull_meV_per_atom": 0, "magnetic_order": "none"}, "notes_on_the_results": {"notes": ["At Ni and Si, a coarser mesh of k-points may change the gradient by up to a quarter, or by 0.04 × 10²¹ V/m² where it is small."]}, "run_times": {"this_property": ["Our DFT code, r²SCAN single point with electric field gradients (12 atoms, 1,521 k-points): 3 s on 16 vCPUs (AMD EPYC).", "Our DFT code, r²SCAN single point with electric field gradients (12 atoms, 700 k-points): 8 s on 4 vCPUs (Intel Xeon).", "Together these used 80 vCPU-seconds."]}}